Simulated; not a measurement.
{"formula": "C21H18Si", "space_group": "P-1", "property": "relaxed structure and formation energy", "method": {"name": "r²SCAN+rVV10", "program": "dft", "known_error": "On molecular and organic crystals with hydrogen in our tests, none with a Hubbard U, it put 14 formation energies 0.1 eV per atom below their measured enthalpies, and made volumes 5% too small, on average. Its competing phases and elements may have used any of our builds. Put on one zero, their energies agreed within 0.13 meV per atom in nine of ten, but about one magnetic run in fifty ended in another state."}, "notes": ["The hull is built from a list of measured and predicted phases of these elements, in the same method. Most of those were relaxed by a learned potential and then loosely by DFT, which in a few left the potential's cell as it was.", "The formation energy leaves out zero-point energy, which matters with so much hydrogen.", "The cohesive energy is relative to free atoms, and not to free molecules.", "An organic compound can lie far above the hull and still keep, since its bonds change only over high barriers.", "The groups are judged by their atoms' distances, and leave out bonds to metals.", "A label such as C1 counts that element's sites, in the structure's order.", "The formation energy is relative to diamond Si, graphite and H₂ molecules.", "Our list of phases has no other structure of this formula, so none was compared.", "In a crystal of molecules, the gap in r²SCAN+rVV10 was typically 35 to 45% narrower than by G₀W₀ in our tests."], "structure": {"cell": {"a": 9.548, "b": 9.475, "c": 10.069, "alpha": 77.94, "beta": 64.23, "gamma": 72.66}, "sites": [["Si", "2i", 0.1331, 0.2088, 0.086], ["C", "2i", 0.0881, 0.7198, 0.8182], ["C", "2i", 0.0713, 0.2215, 0.8284], ["C", "2i", 0.1142, 0.2088, 0.6798], ["C", "2i", 0.1566, 0.5827, 0.7579], ["C", "2i", 0.1729, 0.0228, 0.3332], ["C", "2i", 0.1915, 0.8033, 0.81], ["C", "2i", 0.1753, 0.4258, 0.345], ["C", "2i", 0.1865, 0.1846, 0.8886], ["C", "2i", 0.2014, 0.028, 0.1836], ["C", "2i", 0.2143, 0.8899, 0.4123], ["C", "2i", 0.2082, 0.3909, 0.2245], ["C", "2i", 0.2403, 0.3514, 0.0815], ["C", "2i", 0.2725, 0.8947, 0.1161], ["C", "2i", 0.2743, 0.1608, 0.5878], ["C", "2i", 0.2837, 0.7588, 0.3432], ["C", "2i", 0.322, 0.5304, 0.6919], ["C", "2i", 0.3124, 0.7611, 0.1951], ["C", "2i", 0.3565, 0.7504, 0.7462], ["C", "2i", 0.3473, 0.1347, 0.7941], ["C", "2i", 0.3908, 0.1239, 0.6451], ["C", "2i", 0.4219, 0.614, 0.6867], ["H", "2i", 0.0541, 0.7385, 0.1023], ["H", "2i", 0.0222, 0.2372, 0.6365], ["H", "2i", 0.0808, 0.5151, 0.762], ["H", "2i", 0.1157, 0.1237, 0.3893], ["H", "2i", 0.1426, 0.9112, 0.8537], ["H", "2i", 0.147, 0.4561, 0.4514], ["H", "2i", 0.1912, 0.8881, 0.528], ["H", "2i", 0.2071, 0.4504, 0.0126], ["H", "2i", 0.2949, 0.8946, 0.0008], ["H", "2i", 0.3144, 0.6556, 0.406], ["H", "2i", 0.3082, 0.1535, 0.4714], ["H", "2i", 0.3722, 0.4234, 0.6467], ["H", "2i", 0.3636, 0.6582, 0.1424], ["H", "2i", 0.3686, 0.3056, 0.0217], ["H", "2i", 0.4346, 0.8156, 0.7421], ["H", "2i", 0.4407, 0.1057, 0.8361], ["H", "2i", 0.4492, 0.4259, 0.3628], ["H", "2i", 0.5159, 0.0884, 0.5732]], "relaxed_in": "r²SCAN+rVV10", "before_relaxation": {"source": "a measured one from the Crystallography Open Database", "space_group": "P-1", "cell": {"a": 9.667, "b": 9.686, "c": 10.118, "alpha": 80.29, "beta": 65.19, "gamma": 72.96}, "sites": [["Si", "2i", 0.1402, 0.2039, 0.0892], ["C", "2i", 0.0757, 0.7216, 0.8174], ["C", "2i", 0.0794, 0.2159, 0.834], ["C", "2i", 0.1213, 0.2047, 0.6874], ["C", "2i", 0.1409, 0.5807, 0.7696], ["C", "2i", 0.1733, 0.0211, 0.329], ["C", "2i", 0.1798, 0.8035, 0.7971], ["C", "2i", 0.1846, 0.4188, 0.3485], ["C", "2i", 0.1927, 0.1808, 0.8943], ["C", "2i", 0.2015, 0.027, 0.1821], ["C", "2i", 0.2116, 0.8915, 0.4042], ["C", "2i", 0.2154, 0.3809, 0.2338], ["C", "2i", 0.2492, 0.3353, 0.0914], ["C", "2i", 0.2683, 0.8967, 0.1109], ["C", "2i", 0.2769, 0.1583, 0.5959], ["C", "2i", 0.2778, 0.7647, 0.3303], ["C", "2i", 0.3025, 0.528, 0.7043], ["C", "2i", 0.3056, 0.7671, 0.1862], ["C", "2i", 0.3405, 0.7505, 0.7347], ["C", "2i", 0.3491, 0.1331, 0.7989], ["C", "2i", 0.3919, 0.1229, 0.6521], ["C", "2i", 0.4016, 0.611, 0.6867], ["H", "2i", 0.0285, 0.752, 0.1046], ["H", "2i", 0.0422, 0.2292, 0.6491], ["H", "2i", 0.0738, 0.5207, 0.782], ["H", "2i", 0.1265, 0.108, 0.3795], ["H", "2i", 0.1386, 0.9, 0.8275], ["H", "2i", 0.161, 0.443, 0.434], ["H", "2i", 0.1927, 0.8899, 0.5044], ["H", "2i", 0.236, 0.412, 0.025], ["H", "2i", 0.2882, 0.8972, 0.0106], ["H", "2i", 0.3042, 0.6754, 0.3805], ["H", "2i", 0.3051, 0.1506, 0.495], ["H", "2i", 0.3449, 0.4325, 0.6712], ["H", "2i", 0.3507, 0.6794, 0.1369], ["H", "2i", 0.354, 0.293, 0.046], ["H", "2i", 0.4086, 0.8087, 0.7246], ["H", "2i", 0.4288, 0.1068, 0.8365], ["H", "2i", 0.4877, 0.4265, 0.3582], ["H", "2i", 0.4997, 0.0918, 0.5898]]}}, "values": {"formation_energy_eV_per_atom": 0.05, "energy_above_hull_meV_per_atom": 211, "cohesive_energy_eV_per_atom": 5.17, "band_gap_eV": 4.16, "gap_is_direct": false, "least_direct_gap_eV": 4.18, "density_g_per_cm3": 1.27, "volume_Å3_per_atom": 9.75, "magnetic_order": "none", "covalent_groups_of_non_metals_per_formula_unit": {"C21H18Si": 1}, "dimensions_of_bonding": 0, "is_polar": false, "nearest_neighbours_Å": {"C–H": 1.06, "C–C": 1.21, "Si–C": 1.87}, "neighbours": {"Si": "4 C (3 at 1.87 and 1 at 1.91 Å) [SiC₄ tetrahedron]", "C1, C8 and C9": "2 C at 1.40 Å (118° apart) and 1 Si at 1.87 Å", "C2, C3, C4, C5, C6, C10, C13, C14, C15, C16, C17, C18, C19, C20 and C21": "1 H at 1.08 to 1.09 Å and 2 C at 1.39 to 1.40 Å (C–C–C 120 to 121°)", "C7": "1 H at 1.06 Å and 1 C at 1.21 Å", "C11": "2 C at 1.21 and 1.44 Å (177° apart)", "C12": "2 H at 1.10 Å (106° apart), 1 C at 1.44 Å and 1 Si at 1.91 Å (C–C–Si 115°)", "H1, H2, H3, H4, H5, H6, H7, H8, H9, H10, H11, H12, H13, H14, H15, H16, H17 and H18": "1 C at 1.06 to 1.10 Å"}, "lowest_mixture_of_other_formulas": [{"formula": "CH4", "space_group": "I-43m", "share_of_atoms": 0.562, "formation_energy_eV_per_atom": -0.258, "structure_is_from": "the Materials Project"}, {"formula": "C", "share_of_atoms": 0.388}, {"formula": "SiC", "space_group": "P6_3mc", "share_of_atoms": 0.05, "formation_energy_eV_per_atom": -0.324, "structure_is_from": "the Materials Project"}], "energy_above_that_mixture_meV_per_atom": 211}, "measured": ["Measured at 173 K: a = 9.667 Å, b = 9.686 Å, c = 10.118 Å, α = 80.29°, β = 65.19° and γ = 72.96° (Nelson et al., Acta Crystallographica E, 2012; COD 2233481). The relaxed volume is 5.0% smaller. In the measured cell, the relaxed fractional coordinates put every atom but H within 0.23 Å of its measured place, and every H within 0.43 Å. A measured place of H is often rough, above all where it was found with X-rays, which hardly see H and put it too near the atom that it is bonded to."], "notes_on_the_results": {"notes": ["DFT reaches this structure both by itself and after a learned potential has taken the relaxation's first steps. No distortion of lower symmetry was looked for, except any that an order of spins or orbitals brings, so the crystal may be unstable against one.", "Its volume ends 5% smaller than in the measured structure from which it began. The calculation leaves out thermal and zero-point expansion.", "The strongest bonds, judged by their lengths, form separate SiC₂₁H₁₈ groups, and the shortest contact between those is H–H at 2.20 Å. Between atoms other than H it is C–C at 3.35 Å.", "No moments survive from a start with parallel spins.", "The band gap is indirect, from a point near k = (0.25, 0, 0.08) to the zone-boundary point k = (0, 0, 0.5). The least direct gap lies at Γ. Here k is in the reciprocal axes of the conventional cell."]}, "run_times": {"relaxation_and_ground_state": ["The learned potential PET-MAD, first guess at the structure, which DFT may not use (80 atoms): 56 s on 4 vCPUs (AMD EPYC).", "r²SCAN+rVV10 single point, 2 runs (80 atoms, spin-polarised): 15 s (12 k-points) and 21 s (18 k-points) on 16 vCPUs (AMD EPYC).", "r²SCAN+rVV10 relaxation, 4 runs (80 atoms): from 17 s (18 k-points, 2 steps) to 42 s (60 k-points, 2 steps) on 16 vCPUs, summing to 1.9 min.", "r²SCAN+rVV10 single point with band energies, 2 runs (80 atoms, 18 k-points): 20 s (bands at 29 k-points) and 40 s (bands at 68 k-points) on 16 vCPUs (AMD EPYC).", "Together these used 59 vCPU-minutes."]}}